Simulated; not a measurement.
{"formula": "Sc8PtAl2", "space_group": "Immm", "property": "altermagnetism and spin splitting", "method": {"name": "r²SCAN", "program": "dft", "known_error": "Its classing of a given order agreed with a second analysis for all 137 antiferromagnets in our tests, so it is as sure as the calculated order and structure."}, "notes": ["These values belong to the calculated collinear order, which may well not be the real one, and another order would have others.", "The values leave out spin–orbit coupling.", "The remaining notes are on the crystal's structure and ground state.", "r²SCAN can give a metal moments that are too large, or that the real one lacks, and can choose the wrong order."], "values": {"is_altermagnet": false, "largest_spin_moment_within_a_sphere_μB": 0.53}, "structure": {"cell": {"a": 4.918, "b": 6.607, "c": 14.651}, "sites": [["Sc", "4g", 0, 0.2566, 0], ["Sc", "4i", 0, 0, 0.186], ["Sc", "8l", 0, 0.2307, 0.3662], ["Pt", "2b", 0, 0.5, 0.5], ["Al", "4j", 0.5, 0, 0.3146]], "relaxed_in": "r²SCAN", "starting_structure": "a calculated one from the Alexandria database"}, "ground_state": {"method": "r²SCAN", "program": "dft", "energy_above_hull_meV_per_atom": 74, "magnetic_order": "antiferromagnetic"}, "notes_on_the_results": {"notes": ["In the calculated order, spins are parallel out to 4.92 Å, and opposed in all of the Sc2–Sc2 pairs at 5.45 Å and in none at 6.61 Å. That leaves out the Sc atoms with smaller moments. An element's sites are numbered as they come in the structure. The real crystal's pattern can be another.", "It isn't an altermagnet, since a translation takes one spin's atoms to the other's, which makes the two spins' bands the same at every k-point. None of the orders that were searched is one.", "The remaining notes are on the crystal's structure and ground state.", "The crystal's relaxation began in space group C2/m with 11 atoms in the primitive cell, and ended within 0.03 Å of the higher symmetry of space group Immm."]}}